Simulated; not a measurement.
{"formula": "BaNd2BeO5", "space_group": "P2_1/c", "property": "relaxed structure and formation energy", "method": {"name": "r²SCAN", "program": "our DFT code", "known_error": "On compounds of trivalent lanthanides with 4f in the core in our tests, it missed measured volumes by 1.5% and five formation enthalpies by 0.1 eV per atom on average. Its competing phases and elements may have used any of our builds. Put on one zero, their energies agreed within 0.13 meV per atom in nine of ten, but about one magnetic run in fifty ended in another state."}, "notes": ["A learned potential took the relaxation's first steps, and DFT finished it. No distortion of lower symmetry was looked for, except any that an order of spins or orbitals brings, so the crystal may be unstable against one.", "The hull is built from a list of measured and predicted phases of these elements, in the same method. Most of those were relaxed by a learned potential and then loosely by DFT, which in a few left the potential's cell as it was.", "A label such as Nd1 counts that element's sites, in the structure's order.", "The formation energy is relative to bcc Ba, double hcp Nd, hcp Be and O₂ molecules.", "Our list of phases has no other structure of this formula, so none was compared.", "Nd is calculated as trivalent, with its 4f electrons held in the core, so their moment and levels are left out. Its PAW file is pslibrary's, regenerated with an added f projector that was set by agreement with VASP.", "Holding 4f in the core leaves false steps in formation energy from one lanthanide to the next. In our tests against measurement, and relative to La₂O₃, the sesquioxides in plain r²SCAN are bound too weakly by 0.4 eV for each Pr, 0.25 for Nd and 0.1 for Sm, and too strongly by up to 0.1 for Tb to Er and 0.2 for Tm. Gd's and Lu's, with 4f in the valence, are 0.15 and 0.2 too weak on that scale. The steps are smaller in alloys. The energy above the hull mostly cancels these steps. A frozen 4f shell overstates the lanthanides' contraction. In our r²SCAN tests against measured cells, insulators' volumes were typically 2% too large with Pr or Nd and 1 to 2% too small with Dy to Tm, against 0.5% too large with Y, La or Lu.", "The gap in r²SCAN is usually too narrow, but the 4f levels that are left out, above all Pr's and Tb's, can really lie inside a wide gap, and make the real one narrower still."], "values": {"formation_energy_eV_per_atom": -3.345, "energy_above_hull_meV_per_atom": 0, "band_gap_eV": 4.45, "gap_is_direct": true, "least_direct_gap_eV": 4.45, "density_g_per_cm3": 7.05, "volume_Å3_per_atom": 13.48, "magnetic_order_without_4f_moments": "none", "dimensions_of_bonding": 3, "is_polar": false, "nearest_neighbours_Å": {"Be–O": 1.62, "Nd–O": 2.37, "Ba–O": 2.69}, "neighbours": {"Ba": "9 O at 2.69 to 2.91 Å and 1 Be at 2.89 Å", "Nd1": "8 O (7 at 2.37 to 2.61 and 1 at 3.01 Å) and 1 Be at 2.93 Å", "Nd2": "8 O at 2.43 to 2.85 Å and 1 Be at 2.78 Å [1 more O at 2.96 Å]", "Be": "4 O at 1.62 to 1.73 Å [BeO₄ tetrahedron, angles 105 to 115°]", "O1": "1 Be at 1.65 Å, 2 Nd at 2.51 and 2.53 Å and 3 Ba (1 at 2.71, 1 at 2.76 and 1 at 2.91 Å)", "O2 and O3": "1 Be at 1.66 to 1.73 Å, 3 Nd at 2.45 to 2.61 Å and 2 Ba at 2.69 to 2.79 Å", "O4": "4 Nd (3 at 2.40 to 2.47 and 1 at 3.01 Å) and 2 Ba at 2.79 and 2.85 Å", "O5": "1 Be at 1.62 Å and 4 Nd at 2.37 to 2.85 Å"}, "shortest_distances_of_other_pairs_Å": {"Ba–Nd": 3.4, "Nd–Nd": 3.5, "Ba–Ba": 3.57}, "lowest_mixture_of_other_formulas": [{"formula": "Nd2O3", "space_group": "Ia-3", "share_of_atoms": 0.556, "formation_energy_eV_per_atom": -3.616, "structure_is_from": "the Materials Project"}, {"formula": "BaBeO2", "space_group": "Cmce", "share_of_atoms": 0.444, "formation_energy_eV_per_atom": -2.917, "structure_is_from": "our own calculations"}], "energy_above_that_mixture_meV_per_atom": -39}, "measured": ["Measured at an unlisted temperature: a = 7.397 Å, b = 6.684 Å, c = 9.753 Å and β = 90.57° (Müller-Buschbaum and Münchau, Journal of Alloys and Compounds, 1994; COD 2002712). The relaxed volume is 0.6% larger. In the measured cell, the relaxed fractional coordinates put every atom within 0.05 Å of its measured place.", "Measured: volume 13.39 Å³/atom (diffraction)."], "structure": {"cell": {"a": 7.436, "b": 6.694, "c": 9.748, "beta": 90.74}, "sites": [["Ba", "4e", 0.0208, 0.0823, 0.3269], ["Nd", "4e", 0.2559, 0.5937, 0.4773], ["Nd", "4e", 0.478, 0.0834, 0.3243], ["Be", "4e", 0.2605, 0.1921, 0.5968], ["O", "4e", 0.0695, 0.1924, 0.062], ["O", "4e", 0.2784, 0.5196, 0.0101], ["O", "4e", 0.279, 0.1303, 0.7687], ["O", "4e", 0.2839, 0.6665, 0.7178], ["O", "4e", 0.4404, 0.1809, 0.0652]], "relaxed_in": "r²SCAN", "before_relaxation": {"source": "a measured one from the Crystallography Open Database", "space_group": "P2_1/c", "cell": {"a": 7.397, "b": 6.684, "c": 9.753, "beta": 90.57}, "sites": [["Ba", "4e", 0.0205, 0.0824, 0.3267], ["Nd", "4e", 0.2556, 0.5935, 0.4772], ["Nd", "4e", 0.4782, 0.0826, 0.3239], ["Be", "4e", 0.2612, 0.1935, 0.5975], ["O", "4e", 0.071, 0.19, 0.063], ["O", "4e", 0.274, 0.52, 0.008], ["O", "4e", 0.279, 0.137, 0.769], ["O", "4e", 0.284, 0.661, 0.717], ["O", "4e", 0.438, 0.182, 0.066]]}}, "notes_on_the_results": {"notes": ["Through its 9 O, Ba shares faces with 3 Ba, 5 Nd and 1 Be, edges with 2 Nd and 2 Be, and corners with 2 Ba and 7 Nd. Through its 8 O, Nd1 shares faces with 3 Ba and 2 Nd, edges with 2 Ba, 5 Nd and 1 Be, and corners with 1 Ba, 2 Nd and 4 Be. Through its 8 O, Nd2 shares faces with 2 Ba and 2 Nd, edges with 6 Nd and 3 Be, and corners with 6 Ba and 2 Nd. Through its 4 O, Be shares a face with 1 Ba, edges with 2 Ba and 4 Nd, and corners with 4 Nd.", "The relaxed crystal is itself among the listed phases, one from the Materials Project, and the Materials Project or the COD lists a sample in its space group.", "No moments survive from a start with parallel spins.", "The band gap is direct, at Γ."]}, "run_times": {"relaxation_and_ground_state": ["The learned potential PET-OMat, first guess at the structure, which DFT may not use (36 atoms): 8 s on 4 vCPUs (Intel Xeon).", "Our DFT code, r²SCAN single point, 2 runs (36 atoms): 13 s (24 k-points, spin-polarised) and 19 s (80 k-points) on 16 vCPUs (AMD EPYC).", "Our DFT code, r²SCAN relaxation (36 atoms, 24 k-points, 5 steps): 21 s on 16 vCPUs (AMD EPYC).", "Our DFT code, r²SCAN single point with band energies, 2 runs (36 atoms, 24 k-points): 12 s (bands at 5 k-points) and 30 s (bands at 69 k-points) on 16 vCPUs (AMD EPYC).", "Together these used 26 vCPU-minutes."]}}